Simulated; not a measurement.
{"formula": "LiGe3P3", "space_group": "Pmc2_1", "property": "refractive index and optical absorption", "method": {"name": "r²SCAN by independent particles, moved to HSE06's gap, without excitons, local fields, phonons or spin–orbit coupling", "program": "dft", "known_error": "In our tests on 54 crystals with direct gaps over 1.2 eV, it missed the refractive index measured below the gap by 3% on average, while Abbe numbers were about a quarter too high, and absorption near the edge was often only half the measured."}, "notes": ["The onsets share the error of HSE06's gap. In our tests on 150 semiconductors to which it gave 1 to 4 eV, HSE06 missed the measured gap by 0.3 eV on average, and was up to about 1 eV too narrow in ionic ones.", "Coordinates of k are in the reciprocal axes of the conventional cell.", "The remaining notes are on the crystal's structure and ground state.", "The gap in r²SCAN is typically 20 to 30% too narrow, by our tests."], "caution": "Some of these results are doubtful; see the notes after them.", "values": {"refractive_index_at_long_wavelengths": 3.23, "electronic_permittivity": 10.4, "refractive_index_at_589_nm": 3.79, "refractive_index_at_589_nm_by_polarisation": {"along a": 3.7, "along b": 3.94, "along c": 3.72}, "birefringence_at_long_wavelengths": 0.106, "birefringence_at_589_nm": 0.235, "abbe_number": null, "onset_of_direct_absorption_at_1_per_μm_eV": 1.97, "onset_above_band_gap_eV": 0.49, "onset_of_direct_absorption_at_10_per_μm_eV": 2.63, "direct_absorption_at_589_nm_per_μm": 2.2, "efficiency_of_an_ideal_solar_cell_0.5_μm_thick_by_direct_absorption_percent": 16.4}, "structure": {"cell": {"a": 3.616, "b": 7.983, "c": 10.037}, "sites": [["Li", "2a", 0, 0.1412, 0], ["Ge", "2a", 0, 0.1863, 0.2817], ["Ge", "2a", 0, 0.4942, 0.359], ["Ge", "2b", 0.5, 0.297, 0.5956], ["P", "2a", 0, 0.2541, 0.737], ["P", "2b", 0.5, 0.1009, 0.4253], ["P", "2b", 0.5, 0.4365, 0.0026]], "relaxed_in": "r²SCAN", "starting_structure": "a calculated one, made by putting other elements into a structure from the Materials Project or the Crystallography Open Database and relaxing it with the learned potential PET-OMat"}, "ground_state": {"method": "r²SCAN", "program": "dft", "energy_above_hull_meV_per_atom": 3, "magnetic_order": "none"}, "notes_on_the_results": {"notes": ["Every transition is moved up by 0.34 eV, which makes the least direct gap 1.85 eV, as in HSE06. The band gap in HSE06 is 1.48 eV, and without phonons nothing is absorbed between the two.", "The transition across r²SCAN's least direct gap, at the zone-boundary point k = (0, 0.5, 0), is weak: its Kane energy 2|p|²/m is 0.46 eV, as a mean over polarisations (0.00 along a, 1.4 along b and 0.00 along c). The first transition at that point whose mean Kane energy is 1 eV or more lies 0.60 eV higher.", "Some polarisation reaches 1 per μm at 1.94 eV, and at 2.48 eV all of them do, a spread of 0.55 eV. By axis, it is first reached at 2.48 eV along a, 1.94 eV along b and 1.95 eV along c.", "Up to 9 eV, the mean ε₂, smoothed by 0.1 eV, has a peak of 21 at 4.5 eV.", "Light of 589 nm lies above the direct gap, so the index there is the real part of a complex one, which we haven't tested and which can change fast with the wavelength. The mean index rises by 0.5800 from 656 to 486 nm, for an Abbe number of 4.8, which doesn't count, since the crystal absorbs at or near those wavelengths.", "Sunlight (AM1.5G) offers 29.5 mA/cm² above the band gap of 1.48 eV, of which a film 500 nm thick on a mirror, with no reflection at its front, absorbs 15.2 by direct transitions. With only the radiative loss of a perfect absorber with that gap, a film's efficiency would be 16.4%. With so indirect a gap a real film also absorbs with a phonon's help, as silicon does, and could be far more efficient."]}, "run_times": {"this_property": ["HSE06 single point with band energies (14 atoms, 72 k-points, bands at 5 k-points): 22 s on 16 vCPUs (AMD EPYC).", "r²SCAN single point with independent-particle optics (14 atoms, 60 k-points, 30-point k-mesh for the optics, 116 bands, k·p interpolation between the k-points): 78 s on 4 vCPUs (Intel Xeon).", "r²SCAN single point with independent-particle optics (14 atoms, 60 k-points, 1 k-point for the optics, 23 empty bands): 39 s on 4 vCPUs (Intel Xeon).", "Together these used 14 vCPU-minutes."]}}